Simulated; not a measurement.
{"material": "amorphous Mg₀.₆Y₀.₄O₁.₂ on 4H-SiC", "family": "amorphous insulators on GaN and silicon carbide", "design": {"channel": "4H-SiC", "host": "Mg", "guest": "Y", "share": 0.4, "nitrogen": 0}, "what": "one cell of amorphous Mg₀.₆Y₀.₄O₁.₂", "formula": "Mg30Y20O60", "method": "Quenched from the melt with the learned potential PET-MAD, which also gave the vibrations, and relaxed with its cell in r²SCAN (our DFT code). The gap with vibrations is from one snapshot, so its difference from the gap at rest is noisy. A gap is at Γ. It passes over one filled level for every 20 anions, and up to as many empty ones that are spread over fewer than ten atoms. The optical permittivity is from r²SCAN in VASP.", "check_against_measurements": {"summary": "Barriers for holes were compared with 18 photoemission values from three groups, mostly of simple oxides on GaN. A change of insulator within one group's values was 0.63 eV off, against 1.03 eV for predicting no change, but among the metal oxides alone it was hardly better than predicting no change. Barriers for electrons failed the same check (1.6 eV off, no better than no change), and oxynitrides, the interface's own dipole and the other properties are unchecked.", "properties": {"barrier for holes": {"bar": "missed, with an error in a change of 0.63 eV, where 0.5 was allowed and predicting no change gives 1.03", "least_change_taken_as_resolved": "0.65 eV"}}, "failed": {"barrier for electrons": "an error in a change of 1.63 eV, against a bar of 0.50 and 1.60 for predicting no change"}}, "known_limit": "Against 12 measured cases on GaN and SiC, ten of this method's conduction edges were within about 0.8 eV, as often high as low. MgO's was about 3 eV too low, and that of an oxide of Al and Ti 1.5 eV too high. So a change in the barrier for electrons between insulators was no better than predicting none.", "caveats": ["By our own rule, a cell is partly crystallised if its cations' strongest Bragg peak is over half a perfect crystal's. Glassy ones have 0.15 to 0.4 of it, and some lie between.", "The hybrid's gaps of these glasses can miss those of real films by about 2 eV either way. Silica's is 9.9 eV against a measured 8.9 (Afanas'ev and Stesmans, 2000), and MgO's barriers on GaN are 2.3 eV for holes and 0.1 for electrons, against a measured 1.2 and 2.8 (Supardan and colleagues, 2019)."], "quench_ps": 13.8, "partly_crystallised": false, "density_g_cm3": 3.931, "optical_permittivity_zz": 3.333, "gap_ev": {"r2scan": 3.677, "hse06": 4.612, "dielectric_dependent_pbe0": 5.795, "dielectric_dependent_pbe0_with_vibrations": 5.487}, "cations": {"Mg": {"anions_around": 4.267, "median_bond_angstrom": 1.997}, "Y": {"anions_around": 6.1, "median_bond_angstrom": 2.284}}, "largest_force_left_ev_angstrom": 0.042, "structure_from_learned_potential": {"lattice_angstrom": [[11.334, 0.0, 0.0], [0.0, 11.334, 0.0], [0.0, 0.0, 11.334]], "sites_fractional": [["O", 0.6804, 0.4679, 0.3913], ["Mg", 0.9364, 0.2755, 0.2898], ["O", 0.6163, 0.2174, 0.4339], ["O", 0.1754, 0.7283, 0.092], ["Mg", 0.7196, 0.3437, 0.5084], ["O", 0.697, 0.5982, 0.8793], ["Mg", 0.1279, 0.4665, 0.1562], ["O", 0.8733, 0.2791, 0.4567], ["O", 0.9476, 0.4445, 0.723], ["Mg", 0.2404, 0.1789, 0.3499], ["O", 0.8998, 0.693, 0.1805], ["Y", 0.7773, 0.7047, 0.0238], ["O", 0.4689, 0.49, 0.8393], ["Y", 0.4797, 0.6187, 0.6916], ["O", 0.0531, 0.9332, 0.1179], ["O", 0.0088, 0.4393, 0.2778], ["O", 0.2228, 0.0628, 0.2261], ["Mg", 0.177, 0.1924, 0.0891], ["Mg", 0.6468, 0.3196, 0.2961], ["O", 0.9374, 0.6985, 0.6816], ["Y", 0.7158, 0.3648, 0.0454], ["Mg", 0.5615, 0.0425, 0.7273], ["Mg", 0.6402, 0.6445, 0.4298], ["Y", 0.3124, 0.6664, 0.4524], ["Mg", 0.7326, 0.0657, 0.1575], ["O", 0.9465, 0.7665, 0.9409], ["O", 0.3694, 0.068, 0.4342], ["O", 0.1121, 0.4111, 0.5361], ["Mg", 0.8127, 0.286, 0.7622], ["Mg", 0.0507, 0.0334, 0.2593], ["O", 0.9197, 0.0442, 0.8955], ["O", 0.1841, 0.9418, 0.8621], ["Y", 0.8146, 0.8415, 0.2919], ["O", 0.255, 0.3455, 0.133], ["O", 0.0843, 0.1208, 0.4207], ["Y", 0.1966, 0.0171, 0.5544], ["O", 0.2013, 0.4259, 0.7791], ["Y", 0.2315, 0.9246, 0.0571], ["O", 0.3769, 0.7509, 0.614], ["Mg", 0.5192, 0.6201, 0.9468], ["O", 0.4179, 0.5584, 0.0844], ["Mg", 0.9248, 0.9238, 0.0169], ["Mg", 0.0955, 0.665, 0.958], ["O", 0.0997, 0.2254, 0.9248], ["O", 0.4191, 0.2691, 0.9077], ["Y", 0.3869, 0.4256, 0.2547], ["O", 0.6499, 0.6764, 0.6073], ["Mg", 0.3042, 0.8181, 0.7694], ["Mg", 0.3294, 0.9543, 0.3069], ["O", 0.7939, 0.3313, 0.2078], ["O", 0.1154, 0.6479, 0.4952], ["O", 0.5835, 0.7545, 0.0522], ["O", 0.004, 0.8725, 0.3402], ["Mg", 0.1112, 0.5035, 0.397], ["Y", 0.6309, 0.0192, 0.4009], ["O", 0.5374, 0.3237, 0.163], ["O", 0.5632, 0.0384, 0.2077], ["O", 0.8003, 0.9135, 0.5048], ["O", 0.3568, 0.517, 0.5806], ["O", 0.7028, 0.4001, 0.6712], ["O", 0.8238, 0.6743, 0.4094], ["O", 0.4314, 0.2276, 0.6525], ["Y", 0.7886, 0.5727, 0.7164], ["Mg", 0.5581, 0.6224, 0.1806], ["Y", 0.5436, 0.3206, 0.7669], ["O", 0.0102, 0.1816, 0.1641], ["Mg", 0.4538, 0.2072, 0.4831], ["Mg", 0.0503, 0.7777, 0.1978], ["Mg", 0.0385, 0.3868, 0.8752], ["O", 0.4435, 0.742, 0.8457], ["O", 0.6227, 0.8177, 0.3259], ["O", 0.6725, 0.1763, 0.7702], ["Y", 0.8355, 0.5291, 0.2776], ["O", 0.3395, 0.9739, 0.6852], ["O", 0.4932, 0.0246, 0.8919], ["Mg", 0.0413, 0.1322, 0.7863], ["Y", 0.023, 0.8501, 0.786], ["Mg", 0.5443, 0.8691, 0.1776], ["Y", 0.4889, 0.1511, 0.0536], ["O", 0.2794, 0.8582, 0.4373], ["O", 0.6979, 0.1618, 0.022], ["O", 0.7055, 0.5491, 0.129], ["Y", 0.3094, 0.1071, 0.8253], ["O", 0.7767, 0.9046, 0.101], ["O", 0.3346, 0.3115, 0.407], ["O", 0.8663, 0.329, 0.9261], ["O", 0.3057, 0.0972, 0.0199], ["O", 0.5707, 0.9635, 0.5737], ["Mg", 0.3164, 0.6773, 0.1681], ["Mg", 0.5539, 0.8614, 0.9003], ["Mg", 0.6931, 0.8511, 0.6296], ["Y", 0.3098, 0.4276, 0.9442], ["O", 0.4715, 0.6084, 0.3297], ["O", 0.1077, 0.4988, 0.9901], ["O", 0.1599, 0.7095, 0.7973], ["O", 0.8067, 0.0526, 0.3147], ["O", 0.1811, 0.1669, 0.6807], ["O", 0.2327, 0.5585, 0.2807], ["Mg", 0.7426, 0.059, 0.8784], ["Mg", 0.4143, 0.9046, 0.5482], ["O", 0.9235, 0.1876, 0.673], ["O", 0.373, 0.8452, 0.1798], ["Mg", 0.9446, 0.1919, 0.0045], ["Y", 0.2712, 0.3445, 0.6139], ["Mg", 0.9785, 0.3264, 0.5863], ["Y", 0.9666, 0.7758, 0.5043], ["Y", 0.9084, 0.0803, 0.5048], ["Y", 0.1011, 0.5658, 0.6756], ["O", 0.0289, 0.9409, 0.612], ["O", 0.6851, 0.9121, 0.7951]]}, "structure_after_r2scan": {"lattice_angstrom": [[11.354, -0.076, 0.028], [-0.076, 11.289, -0.201], [0.028, -0.201, 11.43]], "sites_fractional": [["O", 0.6869, 0.4638, 0.3937], ["Mg", 0.9342, 0.276, 0.2902], ["O", 0.616, 0.2185, 0.4294], ["O", 0.174, 0.7284, 0.091], ["Mg", 0.722, 0.3412, 0.5071], ["O", 0.6939, 0.5969, 0.8777], ["Mg", 0.1265, 0.4688, 0.1564], ["O", 0.8751, 0.2742, 0.4575], ["O", 0.9462, 0.445, 0.7247], ["Mg", 0.2423, 0.1764, 0.3537], ["O", 0.8999, 0.6902, 0.1786], ["Y", 0.7764, 0.702, 0.0255], ["O", 0.4594, 0.4915, 0.8347], ["Y", 0.4753, 0.6203, 0.6902], ["O", 0.053, 0.9315, 0.1171], ["O", 0.0082, 0.4402, 0.278], ["O", 0.2252, 0.0587, 0.2287], ["Mg", 0.1765, 0.1949, 0.0909], ["Mg", 0.6457, 0.3189, 0.2951], ["O", 0.9397, 0.698, 0.6771], ["Y", 0.7152, 0.3587, 0.047], ["Mg", 0.5615, 0.0386, 0.7325], ["Mg", 0.6419, 0.6339, 0.434], ["Y", 0.312, 0.6686, 0.4534], ["Mg", 0.7343, 0.063, 0.1588], ["O", 0.9445, 0.7627, 0.9378], ["O", 0.3704, 0.0701, 0.4365], ["O", 0.1103, 0.4062, 0.5334], ["Mg", 0.8124, 0.2901, 0.7624], ["Mg", 0.0529, 0.033, 0.2597], ["O", 0.9228, 0.0401, 0.8943], ["O", 0.1872, 0.9401, 0.8652], ["Y", 0.8142, 0.8409, 0.2939], ["O", 0.2536, 0.35, 0.1296], ["O", 0.0888, 0.1182, 0.4243], ["Y", 0.1975, 0.017, 0.5559], ["O", 0.196, 0.4245, 0.7803], ["Y", 0.2331, 0.9242, 0.0592], ["O", 0.3872, 0.7572, 0.6114], ["Mg", 0.5159, 0.6202, 0.9454], ["O", 0.4172, 0.56, 0.0845], ["Mg", 0.9251, 0.9229, 0.0166], ["Mg", 0.0946, 0.6634, 0.9559], ["O", 0.1022, 0.2248, 0.9247], ["O", 0.4204, 0.2682, 0.9077], ["Y", 0.3875, 0.4266, 0.2514], ["O", 0.6498, 0.6735, 0.6086], ["Mg", 0.3071, 0.8218, 0.7686], ["Mg", 0.3284, 0.9519, 0.3098], ["O", 0.7939, 0.3289, 0.207], ["O", 0.1151, 0.6474, 0.494], ["O", 0.584, 0.755, 0.0497], ["O", 0.0048, 0.8736, 0.341], ["Mg", 0.1141, 0.4993, 0.3975], ["Y", 0.6305, 0.0209, 0.3994], ["O", 0.5377, 0.3224, 0.1622], ["O", 0.5638, 0.0422, 0.2061], ["O", 0.8022, 0.9116, 0.5036], ["O", 0.3332, 0.5278, 0.5878], ["O", 0.7041, 0.399, 0.6704], ["O", 0.821, 0.6758, 0.407], ["O", 0.4335, 0.2453, 0.6443], ["Y", 0.7885, 0.5752, 0.7164], ["Mg", 0.5567, 0.6279, 0.1828], ["Y", 0.5439, 0.3245, 0.7686], ["O", 0.0118, 0.1805, 0.1651], ["Mg", 0.4546, 0.2152, 0.4785], ["Mg", 0.0483, 0.7787, 0.1956], ["Mg", 0.0386, 0.3863, 0.8736], ["O", 0.443, 0.7422, 0.8448], ["O", 0.6211, 0.8232, 0.3185], ["O", 0.6702, 0.1789, 0.7778], ["Y", 0.836, 0.5292, 0.2743], ["O", 0.3416, 0.979, 0.6864], ["O", 0.489, 0.02, 0.8942], ["Mg", 0.0387, 0.1314, 0.7831], ["Y", 0.0243, 0.8479, 0.7868], ["Mg", 0.5437, 0.8724, 0.1744], ["Y", 0.49, 0.1491, 0.0522], ["O", 0.2789, 0.8589, 0.4404], ["O", 0.7024, 0.1558, 0.0242], ["O", 0.7022, 0.5478, 0.1305], ["Y", 0.3037, 0.1074, 0.8318], ["O", 0.7798, 0.9013, 0.1023], ["O", 0.3363, 0.3147, 0.4017], ["O", 0.8675, 0.3257, 0.9278], ["O", 0.305, 0.0993, 0.0244], ["O", 0.5739, 0.9681, 0.5729], ["Mg", 0.3117, 0.6769, 0.1659], ["Mg", 0.5568, 0.8604, 0.8998], ["Mg", 0.6917, 0.8515, 0.6247], ["Y", 0.3057, 0.4257, 0.9438], ["O", 0.4773, 0.6029, 0.3355], ["O", 0.1068, 0.4984, 0.9921], ["O", 0.1615, 0.7091, 0.7968], ["O", 0.8068, 0.0508, 0.316], ["O", 0.1816, 0.1673, 0.6843], ["O", 0.2341, 0.5605, 0.2806], ["Mg", 0.7473, 0.0613, 0.8757], ["Mg", 0.4164, 0.9108, 0.5481], ["O", 0.9217, 0.187, 0.6738], ["O", 0.3733, 0.8431, 0.1809], ["Mg", 0.9477, 0.1921, 0.005], ["Y", 0.2675, 0.3448, 0.6166], ["Mg", 0.9765, 0.3256, 0.5881], ["Y", 0.9669, 0.7747, 0.5029], ["Y", 0.9114, 0.0777, 0.503], ["Y", 0.105, 0.5658, 0.672], ["O", 0.0308, 0.9405, 0.6161], ["O", 0.6833, 0.9138, 0.7916]]}, "run_times": ["r²SCAN and HSE06 on the channel's crystal in our DFT code (8 atoms): 8 s on 16 vCPUs (Intel Xeon).", "melt, quench and vibrations of the glass with PET-MAD, 6 runs (110 atoms): 3,032 to 3,095 s each on 4 vCPUs (AMD EPYC).", "r²SCAN relaxation of the glass in our DFT code, 6 runs (110 atoms): 83 to 278 s each on 16 vCPUs (AMD EPYC, Intel Xeon).", "levels of the glass in our DFT code, once with HSE06 and twice with dielectric-dependent PBE0, 6 runs (110 atoms): 227 to 669 s each on 16 vCPUs (AMD EPYC, Intel Xeon).", "melt and quench of the insulator on the channel with PET-MAD, 10 runs (290 atoms): 727 to 2,215 s each on 16 vCPUs (AMD EPYC, Intel Xeon).", "r²SCAN relaxation of the stack in our DFT code, 10 runs (386 atoms): 258 to 1,148 s each on 16 vCPUs (AMD EPYC, Intel Xeon)."]}